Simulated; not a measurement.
{"formula": "BaMgSbF", "space_group": "P4/nmm", "property": "orbital make-up of the electronic states", "method": {"name": "r²SCAN+rVV10, with Löwdin's projections of the states", "program": "our DFT code", "known_error": "In our tests on 61 crystals, our DFT code and VASP agreed within 0.05 eV on a centre and 1 point on a share nine times in ten, but another choice of orbitals often changes a share by 10 to 60% of itself, and typically moves a centre by 0.1 eV, or by 0.3 for an early metal's d and 0.7 for a metal's p."}, "notes": ["Our DFT code projects the states on free atoms' orbitals, made orthogonal by Löwdin's method, and our own script averages over energy, so counts and shares are approximate.", "A shell's centre is the mean energy of the middle 80% of its filled states, over all its element's atoms, and its marks are the means around their 10% and 90% points. Its count includes its share of the bonds, so a formally empty shell has one too.", "What a shell has below the lowest energy that is counted, as in the 2s bands of N, O and F, is left out, so its count can be short.", "Energies are from the valence-band top, and states are counted down to −12 eV, or −17 for Ba 5p and Sb 5s. A shell may have gaps between its marks, so its centre is a mean and needn't be a level. Weight in a distant band can pull a mark far out, and the centre too.", "The shares of the highest filled and the lowest empty state are means over any states that are degenerate with them. Those within 0.3 eV can differ, since a flatter band nearby can outweigh that state.", "The empty d shell of Ba is projected on for the shares, and not for the counts.", "The d shell of Ba is wide enough to take in part of the neighbours' states, so its weight in the filled states can be too high.", "These states are calculated without spin–orbit coupling, which would split Ba 5p and Sb 5p.", "The remaining notes are on the crystal's structure and ground state.", "The gap in r²SCAN+rVV10 is typically 20 to 30% too narrow, by our tests.", "With spin–orbit coupling a gap in r²SCAN+rVV10 is usually too narrow, so it needn't be nearer the real one than the gap without."], "caution": "Some of these results are doubtful; see the notes after them.", "values": {"filled_shells": {"Ba 5p": {"electrons_per_atom": 6.0, "centre_eV": -13.05, "lower_mark_eV": -13.3, "upper_mark_eV": -12.4}, "Sb 5s": {"electrons_per_atom": 1.8, "centre_eV": -8.5, "lower_mark_eV": -9.0, "upper_mark_eV": -6.2}, "Sb 5p": {"electrons_per_atom": 4.9, "centre_eV": -1.5, "lower_mark_eV": -3.2, "upper_mark_eV": -0.4}, "F 2p": {"electrons_per_atom": 5.7, "centre_eV": -5.47, "lower_mark_eV": -5.7, "upper_mark_eV": -5.2}}, "shares_within_0.3_eV_of_the_valence_band_top_percent": {"Sb 5p": 87, "Ba 5d": 8, "F 2p": 1, "the rest": 4}, "shares_within_0.3_eV_of_the_conduction_band_bottom_percent": {"Ba 5d": 39, "Sb 5s": 2, "Sb 5p": 2, "F 2p": 1, "the rest": 56}, "shares_of_the_highest_filled_state_percent": {"Sb 5p": 89, "Ba 5d": 8, "F 2p": 1, "the rest": 3}, "shares_of_the_lowest_empty_state_percent": {"Ba 5d": 37, "Sb 5s": 2, "F 2p": 1, "Sb 5p": 1, "the rest": 59}}, "structure": {"origin_choice": 2, "cell": {"a": 4.596, "c": 9.705}, "sites": [["Ba", "2c", 0.25, 0.25, 0.3616], ["Mg", "2a", 0.75, 0.25, 0], ["Sb", "2c", 0.25, 0.25, 0.8225], ["F", "2b", 0.75, 0.25, 0.5]], "relaxed_in": "r²SCAN+rVV10", "starting_structure": "a calculated one, made by putting other elements into a structure from the Materials Project or the Crystallography Open Database and relaxing it with the learned potential PET-OMat"}, "ground_state": {"method": "r²SCAN+rVV10", "program": "our DFT code", "energy_above_hull_meV_per_atom": 0, "magnetic_order": "none"}, "notes_on_the_results": {"notes": ["The highest energy at which Ba 5p holds most of the states is −12.86 eV, and the next band begins 3.45 eV above that.", "The rest of the states lies in shells that aren't named, such as most elements' outer s, or in no orbital, as between the atoms. At the conduction-band bottom it is so large that the named shells are a poor description. Most metals' empty p shells aren't projected on, so their neighbours' counts and shares take in part of that weight."]}, "run_times": {"this_property": ["Our DFT code, r²SCAN+rVV10 single point with density of states, 2 runs (8 atoms, 108 k-points, 864-point k-mesh for the density of states): 11 to 15 s each on 16 vCPUs (AMD EPYC).", "Of these, the runs added for the analysis of the shells (methods run: r²SCAN+rVV10) used 2.9 vCPU-minutes.", "Of these, the runs added for the analysis of the band edges (methods run: r²SCAN+rVV10) used 4.0 vCPU-minutes.", "A calculation may also rest on runs that weren't added for it."]}}